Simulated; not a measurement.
{"formula": "Rh4Ir5", "space_group": "Immm", "property": "optical response and colour of a metal", "method": {"name": "r²SCAN", "program": "dft", "known_error": "In our tests on 21 metals, its reflectance near 633 nm missed the measured one by 4 percentage points in the median, but by 19 to 28 in copper, TiN and AuAl₂, and in an earlier test by 38 in VN."}, "notes": ["The spectrum is that of independent particles, without local fields or spin–orbit coupling. The free electrons' damping isn't calculated, but taken as 0.1 eV. The transitions between bands are smeared by 0.1 eV, and their lifetimes, which would smooth peaks and dips, are left out.", "A reflectance is a flat surface's at normal incidence, and the colour is that of its mirror reflection in daylight. They and ε are means over polarisations. The film is free-standing and has that mean ε, and the sunlight is AM1.5G. The sphere is far smaller than the wavelength, and a value for a range is a mean over photon energy.", "The lowest plasmon is taken as the first energy at which ε₁ rises through zero with an ε₂ under 2, or under 5 if that zero is sharp."], "caution": "The crystal's structure or ground state is in some doubt; see the notes after the results.", "structure": {"cell": {"a": 2.704, "b": 8.112, "c": 11.473}, "sites": [["Rh", "4g", 0, 0.3316, 0], ["Rh", "4i", 0, 0, 0.3328], ["Ir", "2a", 0, 0, 0], ["Ir", "8l", 0, 0.3332, 0.3326]], "relaxed_in": "r²SCAN", "starting_structure": "a calculated one from the Alexandria database"}, "values": {"unscreened_plasma_energy_of_free_electrons_eV": 8.59, "least_unscreened_plasma_energy_over_polarisations_eV": 8.21, "polarisation_of_plasmon_and_onset": "along a", "lowest_plasmon_eV": null, "interband_onset_eV": null, "reflectance_percent": {"450 nm": 77, "550 nm": 78, "633 nm": 78, "650 nm": 78}, "permittivity_at_633_nm": {"ε1": -30, "ε2": 38}, "interband_ε2": {"0.5 eV": 137, "0.75 eV": 79, "1 eV": 55, "1.25 eV": 46, "1.5 eV": 42, "2 eV": 36, "3 eV": 16, "5 eV": 4.3}, "plasmonic_quality_−ε1/ε2_at_633_nm": 0.81, "colour_CIELAB": {"L*": 91, "a*": -1, "b*": 1, "C*": 1}, "sunlight_absorbed_by_an_opaque_piece_percent": 18, "daylight_through_a_10_nm_film_percent": 9, "width_of_hyperbolic_range_eV": 0.0, "absorption_of_a_small_sphere_in_water_um2_per_um3": {"400 to 700 nm": 6.5, "700 to 1350 nm": 1.7}, "mean_interband_ε2_from_800_to_2500_nm": 64}, "ground_state": {"method": "r²SCAN", "program": "dft", "energy_above_hull_meV_per_atom": 7, "magnetic_order": "none"}, "notes_on_the_results": {"notes": ["The free electrons' plasma energy is 8.59 eV (9.2 along a, 8.3 along b and 8.2 along c). The plasmon is given for light polarised along a, where the crystal conducts best. That polarisation's ε₁ first rises through zero at 8.71 eV, but with an ε₂ of 2.7 that is too damped to count as a plasmon. With such a loss a zero counts only if its width is under a fifth of its energy, and this one's width is more than that energy. That polarisation has no plasmon up to 24 eV.", "For light polarised along a, the ε₂ of the transitions between bands is already over 1 at 0.3 eV, the lowest energy that is looked at, so no onset is given.", "The absorption of a small sphere of it in water has no strong, clear peak between 0.5 and 5 eV, but rises to 59 μm² per μm³ by 5 eV. The sphere's plasmon needs ε₁ near −3.5 and a small ε₂.", "The remaining notes are on the crystal's structure and ground state.", "The crystal lies 7 meV per atom above another structure of this formula, one from OQMD in space group I4/mmm."]}, "run_times": {"this_property": ["r²SCAN single point with independent-particle optics (9 atoms, 540 k-points, 270-point k-mesh for the optics, 169 bands, k·p interpolation between the k-points): 4.2 min on 4 vCPUs (Intel Xeon)."]}}